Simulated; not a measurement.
{"step": "Hf(HF)(NH)F* → Hf(NH)F* + HF*", "face": "HfN(100)", "about": "Part of a network of reactions for the thermal atomic layer deposition of HfN on itself. The slab was cut from the crystal at rev-vdW-DF2's lattice (a = 4.529 Å), and is 6.9 Å thick, with its lowest 50% of atoms held and Hf and N outermost. In rev-vdW-DF2 it had the lowest surface energy of 6 endings with the film's own formula, of 6 low-index faces that aren't polar, each in its smallest cell. In rev-vdW-DF2's tests of this slab with Cl, CO and an adatom, a finer k-mesh than the energies' moved an energy of adsorption by up to 0.02 eV (1.1%), a wider cell (where the site was the same) by 0.01 eV (0.6%), and more held layers by 0.07 eV (3.0%), where the percentages are of those energies' mean size. Its low work function can bring the program's warning of density in the vacuum, but 7.5 Å more vacuum moved the energies of NH₃, NH₂ and Br by at most 0.001 eV (0.1% of their binding). Vibrations are taken on a rigid slab, so by the reduced mass the stretch of a bond to one of its N, other than H's, can be a quarter or more too low.", "method": "Plane-wave PAW DFT in our DFT code. rev-vdW-DF2 made the structures and vibrations, from starts that learned potentials proposed, and r²SCAN+rVV10, optB88-vdW and RPBE are single points on those structures. optB88-vdW is close kin to rev-vdW-DF2, so their agreement shows little, and RPBE has no dispersion, so it binds large fragments too weakly. A star marks what is adsorbed. Each fragment is alone in its cell on a clean face, where a film that grows is crowded and rough. Energies are electronic, with no zero-point energy unless they say so. The slab is Hf40N40, with its lowest 40 atoms held, in a cell of 1.03 nm² by 25 Å, with a dipole correction. Its k-mesh is 2×2 shifted for structures and 3×3 for energies, which are extrapolated from a Gaussian smearing of 0.2 eV. Each energy had a search for lower electronic states. rev-vdW-DF2's also tested for a magnet, and the other methods have spin only where it found one. Wavenumbers are with the slab held still, so by the reduced mass the stretch of a bond to one of its atoms is too low, by up to about half where that atom is much the lighter. Reactants and products are each at their lowest found, and apart, from runs that aren't among those timed here. Atoms count as bonded within 1.22 times the sum of their covalent radii plus 0.1 Å, and hollows of different stacking aren't told apart.", "search": "The learned potential PET-MAD began 18 scans and 40 guesses with the bonds half made, and refined the lowest, which it also tried at 24 other places. Another learned potential climbed from 32 copies of the lowest tops. DFT tried 3 of the lowest paths, and a lower one may exist. Moves between sites and conformers are taken to be faster than the step. One calculator jumped between all these structures, which is the likely cause of any warning on its trajectory's energy.", "known_errors": ["Against 15 barriers of small molecules on Ru, Rh, Ir and NiAl, derived from measurements (three are those of functionals that match molecular beams, one of them RPBE), the mean absolute error was 0.41 eV (46% of the mean size) in rev-vdW-DF2, 0.50 (55%) in r²SCAN+rVV10, 0.35 (39%) in optB88-vdW and 0.16 (18%) in RPBE. On average rev-vdW-DF2 put the 7 from the gas 0.56 eV (77%) too low, the 5 splittings on the surface 0.29 eV (31%) too low and the 3 recombinations 0.28 eV (22%) too high. In rev-vdW-DF2, 29 differences between them of over 0.2 eV (0.87 on average) were 58% off, and 86% had the right sign. So rev-vdW-DF2 missed our pass mark (0.2 eV and 25%, with differences under 50% off and 85% right in sign). RPBE met it. Trends between faces are barely tested. No measured case had a halogen, a precursor or a large ligand, or was on Mo or a silicide.", "In all 26 whole reactions that were checked against tabulated enthalpies (of metal halides, carbonyls and RuO₄), all four methods put the way from the gaseous precursor to the film too far uphill, by a mean 1.6 to 1.9 eV a molecule (47% to 57% of the mean size). Their spread doesn't show this error, and how it's shared among the steps is unknown.", "A random 162 steps were searched again on PET-MAD alone, about three times as hard and from another seed. In rev-vdW-DF2 its top was over 0.1 eV lower (about 14% of a typical barrier) in 24, and that much higher in 11. Only 10 of the lower ones were converged saddles that lead to the products, and those were at most 0.5 eV lower.", "As a test of the program alone, VASP made r²SCAN+rVV10 single points on the same structures for 1099 steps of smaller fragments without spin. Its barriers differed from our DFT code's by a mean 0.004 eV (0.6% of their mean size), and by at most 0.03."], "outcome": "The top is a saddle that was converged on DFT's forces, with a negative curvature along its mode. DFT relaxations from its two sides gave the structures before and after it. Those could stop at 0.05 eV/Å, so either may be a shelf and no true minimum.", "top_above_the_reactants_eV": {"rev-vdW-DF2": 0.28, "r²SCAN+rVV10": 0.36, "optB88-vdW": 0.28, "RPBE": 0.15, "range": "0.21 eV, 79% of their mean size (0.08 eV without RPBE)"}, "rates": {"about": "By transition-state theory, at kT/h over the highest in free energy of the top and the two sides, with no tunnelling, diffusion or count of equivalent paths. Where two fragments meet, a constant is per site, and is to be multiplied by both coverages. The adsorbate's atoms vibrate harmonically on a rigid slab, with imaginary modes and those under 50 cm⁻¹ raised to that, which understates the entropy of what is loosely bound.", "°C": [200, 300, 400], "forward": {"rev-vdW-DF2_zero_point_change_to_the_top_eV": 0.0, "rev-vdW-DF2_prefactor_over_the_top_at_300_°C_per_s": "5.1e+12", "log10_rate_constant_per_s": {"rev-vdW-DF2": [9.7, 10.3, 10.6], "r²SCAN+rVV10": [8.8, 9.5, 10.0], "optB88-vdW": [9.7, 10.3, 10.7], "RPBE": [11.1, 11.4, 11.6], "range": [2.3, 1.9, 1.6], "range_without_RPBE": [0.9, 0.8, 0.7]}}}, "in_rev-vdW-DF2": {"apart": {"Hf(HF)(NH)F*": "Hf to 4 Hf and 1 N; F to 1 Hf; N to 1 Hf", "Hf(NH)F*": "Hf to 4 Hf and 1 N; F to 1 Hf; N to 1 Hf"}, "along_the_path": {"before": {"eV_against_the_top_on_the_structures_mesh": -0.28, "parting_Hf1–F2_Å": 2.33, "bonded": "Hf to 4 Hf and 1 N; F to 1 Hf; N to 1 Hf"}, "top": {"eV_against_the_top_on_the_structures_mesh": 0.0, "parting_Hf1–F2_Å": 3.45, "bonded": "Hf to 4 Hf and 1 N; F to 1 Hf; N to 1 Hf"}, "after": {"eV_against_the_top_on_the_structures_mesh": -0.54, "parting_Hf1–F2_Å": 4.46, "bonded": "Hf to 4 Hf and 1 N; F to 1 Hf (×2); N to 1 Hf"}}, "at_the_top": {"bonds_to_the_slab_Å": {"Hf1–N(s)": [2.05], "Hf1–Hf(s)": [3.06, 3.15, 3.15, 3.16], "F4–Hf(s)": [2.25], "N5–Hf(s)": [2.15]}, "own_bonds_Å": {"F2–H3": 0.95, "Hf1–F4": 2.17, "Hf1–N5": 1.97, "N5–H6": 1.02}, "bader_charge_e": -0.64, "bader_charges_e": {"Hf1": 1.35, "F2": -0.76, "H3": 0.71, "F4": -0.81, "N5": -1.48, "H6": 0.35}, "work_function_eV": {"clean": 2.87, "with_it": 3.74}, "d_band_centre_of_the_bonded_atoms_when_clean_eV": 1.44, "largest_move_of_a_slab_atom_Å": 0.24, "wavenumbers_cm-1": "46i 19 66 94 99 156 167 178 298 357 411 439 583 588 654 726 3443 3521", "structure_Å": "Hf1 0.00 0.00 2.04; F2 2.64 0.34 4.25; H3 2.60 -0.22 3.48; F4 1.93 -0.98 2.18; N5 -1.77 0.87 2.20; H6 -2.47 1.19 2.86; Hf(s) 2.09 -1.06 -0.07; Hf(s) -1.06 -2.11 -0.06; Hf(s) 1.04 2.09 -0.06; Hf(s) -2.11 1.04 0.09; N(s) -0.01 -0.01 -0.01"}}, "notes": ["HF* has no energy, as it relaxed to F* + H*."], "doubts": ["Some of these results are doubtful; see the notes after them."], "notes_on_the_results": {"doubts": ["No minimum was found for HF on this face, so the barrier leaves out the products. With HF as a gas they lie 0.61 eV above the reactants in rev-vdW-DF2, and 0.33 eV above this top, so freeing it takes at least that much more."]}, "run_times": ["a search for a fragment's poses with the learned potential PET-MAD (86 atoms): 427 s on 16 vCPUs (AMD EPYC).", "a search for a step's saddles with the learned potential PET-MAD (86 atoms): 736 s on 16 vCPUs (AMD EPYC).", "rev-vdW-DF2 search for a saddle and its ends in our DFT code, with the learned potential PET-MAD choosing the steps, 2 runs (86 atoms): 675 to 2,032 s each on 16 vCPUs (AMD EPYC, Intel Xeon).", "rev-vdW-DF2 relaxation of a slab in our DFT code (80 atoms): 41 s on 16 vCPUs (AMD EPYC).", "rev-vdW-DF2 single point on a slab in our DFT code, with a search for lower electronic states, 3 runs (80 to 86 atoms): 50 to 641 s each on 16 vCPUs (AMD EPYC, Intel Xeon).", "r²SCAN+rVV10 single point on a slab in our DFT code, with a search for lower electronic states, 2 runs (80 to 86 atoms): 185 to 324 s each on 16 vCPUs (AMD EPYC, Intel Xeon).", "optB88-vdW single point on a slab in our DFT code, with a search for lower electronic states, 2 runs (80 to 86 atoms): 68 to 80 s each on 16 vCPUs (AMD EPYC).", "RPBE single point on a slab in our DFT code, with a search for lower electronic states, 2 runs (80 to 86 atoms): 60 to 73 s each on 16 vCPUs (AMD EPYC).", "searches for saddles and their ends with a learned potential, and not DFT (86 atoms): 24 s on one shared H100.", "rev-vdW-DF2 force constants of an adsorbate by finite differences in our DFT code (86 atoms): 596 s on 16 vCPUs (AMD EPYC)."]}